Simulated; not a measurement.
{"formula": "CaSi2O5", "space_group": "C2/c", "property": "the elastic constants, and the bulk, shear and Young's moduli, in a hybrid", "method": {"name": "small strains in a hybrid, starting from the crystal as relaxed in r²SCANh", "program": "dft", "run_in": "r²SCANh", "as_run": ["The DFT code strained the relaxed crystal in r²SCANh. Its stresses are corrected for a coarse k-mesh by runs of r²SCAN."], "by_quantity": ["bulk modulus: r²SCANh, Hill's mean"], "in_general": "The crystal is strained slightly along each independent direction, in the hybrid that relaxed it and its own magnetic order. Each cell's atoms are relaxed on a coarse k-mesh, and r²SCAN's change of stress on a fine one corrects for that, except in a magnetic or correlated insulator, or where a strain nearly closes r²SCAN's gap. The moduli are Hill's means at 0 K. The DFT code relaxes the crystal and each strained cell's atoms, and gives the stresses. Our own scripts combine them and fit the constants."}, "notes": ["The DFT code strained the relaxed crystal in r²SCANh. Its stresses are corrected for a coarse k-mesh by runs of r²SCAN."], "caution": "Some of these results are doubtful; see the notes after them.", "structure": {"cell": {"a": 6.34, "b": 8.373, "c": 6.548, "beta": 113.36}, "sites": [["Ca", "4e", 0, 0.3285, 0.25], ["Si", "4a", 0, 0, 0], ["Si", "4e", 0, 0.6859, 0.25], ["O", "4e", 0, 0.059, 0.25], ["O", "8f", 0.0956, 0.2002, 0.6037], ["O", "8f", 0.1978, 0.433, 0.9126]], "relaxed_in": "r²SCANh", "starting_structure": "a guess that was made from an entry of the Crystallography Open Database, and that a learned potential may have relaxed"}, "values": {"bulk_modulus_in_GPa": 186, "shear_modulus_in_GPa": 79, "Young's_modulus_in_GPa": 208}, "notes_on_the_results": {"notes": ["Elastic constants in GPa (atoms relaxed under strains of about 1%, x along a and y in the plane of a and b): C₁₁ = 283, C₁₂ = 94.1, C₁₃ = 98.2, C₂₂ = 430, C₂₃ = 123, C₃₃ = 390, C₄₄ = 30.0, C₅₅ = 117, C₆₆ = 99.6, C₁₅ = 53.7, C₂₅ = 10.3, C₃₅ = −7.6, C₄₆ = 30.4.", "A polycrystal, by Hill's mean: bulk modulus 186 GPa, shear modulus 79.1 GPa, Young's modulus 208 GPa, Poisson's ratio 0.31. The crystal is so anisotropic that the mean is only a rough guide, since Reuss's and Voigt's bounds put the shear modulus between 56.3 and 102 GPa.", "Held at r²SCANh's lattice and not its own, and with its atoms relaxed, r²SCAN gives a bulk modulus of 186 GPa and a shear modulus of 72.4 GPa."]}, "run_times": {"this_calculation": ["r²SCAN relaxation in a fixed cell for the elastic constants, 9 runs (16 atoms, 120 k-points): from 7 s to 16 s (both of those: 5 steps) on 16 vCPUs, summing to 1.7 min.", "r²SCANh relaxation in a fixed cell for the elastic constants, 8 runs (16 atoms, 3×3×3 k-mesh): from 9 s (2 steps) to 17 s (3 steps) on 16 vCPUs, summing to 1.7 min.", "r²SCAN single point for the elastic constants, 16 runs (16 atoms): from 4 s (3×3×3 k-mesh) to 14 s (120 k-points) on 4 vCPUs (AMD EPYC), summing to 2.3 min.", "Together these used 63 vCPU-minutes."]}}